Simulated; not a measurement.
{"formula": "CsFeH3CP2O10", "space_group": "P2_1/c", "property": "band gap", "method": {"name": "HSE06, without phonons or spin–orbit coupling", "program": "dft", "known_error": "In our tests on 44 magnetic insulators of 3d metals, HSE06 missed the measured gap, mostly an edge of absorption, by 0.7 eV on average, and was usually too wide."}, "notes": ["Excitations within a partly filled d shell can absorb light far below this gap.", "Coordinates of k are in the reciprocal axes of the conventional cell.", "The remaining notes are on the crystal's structure and ground state.", "r²SCAN+U+rVV10 can choose the wrong magnetic order, or give one to a crystal that really has none."], "structure": {"cell": {"a": 7.948, "b": 10.256, "c": 12.721, "beta": 117.86}, "sites": [["Cs", "4e", 0.1216, 0.1831, 0.1606], ["Fe", "4e", 0.4503, 0.7355, 0.9972], ["H", "4e", 0.0794, 0.7128, 0.1381], ["H", "4e", 0.1509, -0.0053, 0.6077], ["H", "4e", 0.477, 0.022, 0.706], ["C", "4e", 0.3911, 0.0095, 0.9705], ["P", "4e", 0.2066, 0.0219, 0.4551], ["P", "4e", 0.3618, 0.695, 0.7187], ["O", "4e", 0.0043, 0.0704, 0.3761], ["O", "4e", 0.1399, 0.6986, 0.6469], ["O", "4e", 0.222, 0.6227, 0.9317], ["O", "4e", 0.252, 0.0386, 0.5908], ["O", "4e", 0.2927, 0.5914, 0.4549], ["O", "4e", 0.3305, 0.1235, 0.9431], ["O", "4e", 0.3526, 0.1034, 0.4398], ["O", "4e", 0.3978, 0.5435, 0.7264], ["O", "4e", 0.441, 0.7449, 0.341], ["O", "4e", 0.4557, 0.7388, 0.1533]], "relaxed_in": "r²SCAN+U+rVV10 (U = 2.5 eV on Fe)", "starting_structure": "a measured one from the Crystallography Open Database"}, "values": {"band_gap_eV": 4.18, "gap_type": "direct", "valence_top_at": "zone-boundary point k = (0.5, 0, −0.5)", "conduction_bottom_at": "zone-boundary point k = (0.5, 0, −0.5)", "least_direct_gap_eV": 4.18, "sizes_of_the_largest_moments_within_atomic_spheres_μB": {"Fe": 4.05}}, "ground_state": {"method": "r²SCAN+U+rVV10", "program": "dft", "energy_above_hull_meV_per_atom": 13, "band_gap_eV": 3.04, "magnetic_order": "antiferromagnetic"}, "notes_on_the_results": {"notes": ["The conduction bands are as low at the zone-boundary point k = (0.5, 0, 0), to within 0.01 eV."]}, "run_times": {"this_property": ["HSE06 single point with band energies (72 atoms, 6 k-points, bands at 6 k-points, spin-polarised): 1.7 min on 32 vCPUs (AMD EPYC)."]}}